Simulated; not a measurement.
{"formula": "RbCaHgBr5", "space_group": "C2/c", "property": "Bader charges", "method": {"name": "r²SCAN+rVV10, with Bader's analysis of the density", "program": "our DFT code", "known_error": "In our tests on over 100 crystals, our DFT code's and VASP's mean charges of an element differed by 0.01 e in the median, and by about 0.3 e at most, in perchlorates, where our DFT code's match a calculation with all the electrons."}, "notes": ["Sites are numbered by element in the order of the structure's list, and are given only where an element's atoms differ by 0.05 e or more.", "A Bader charge is not an oxidation state: in a salt it's usually smaller, and in an alloy it also counts how the atoms share the space.", "Our own script averages the atoms' charges, and gives any maximum of the density on a bond between two like atoms of a non-metal or metalloid to those atoms.", "The values leave out spin–orbit coupling.", "The remaining notes are on the crystal's structure and ground state.", "The gap of a halide in r²SCAN+rVV10 is typically 25 to 35% too narrow, by our tests."], "values": {"mean_charges_e": {"Rb": 0.86, "Ca": 1.57, "Hg": 0.72, "Br": -0.63}, "charges_of_unlike_sites_e": {"Br1": -0.78, "Br2": -0.58, "Br3": -0.6}, "mean_basin_volumes_Å3": {"Rb": 29.6, "Ca": 13.8, "Hg": 26.5, "Br": 41.9}}, "structure": {"cell": {"a": 9.416, "b": 12.544, "c": 10.343, "beta": 111.83}, "sites": [["Rb", "4e", 0, 0.3511, 0.25], ["Ca", "4a", 0, 0, 0], ["Hg", "4e", 0, 0.6838, 0.25], ["Br", "4e", 0, 0.0821, 0.25], ["Br", "8f", 0.1244, 0.2103, 0.6009], ["Br", "8f", 0.1861, 0.4345, 0.9592]], "relaxed_in": "r²SCAN+rVV10", "starting_structure": "a calculated one from the Alexandria database"}, "ground_state": {"method": "r²SCAN+rVV10", "program": "our DFT code", "energy_above_hull_meV_per_atom": 43, "magnetic_order": "none"}, "run_times": {"this_property": ["Our DFT code, r²SCAN+rVV10 single point with Bader charges (16 atoms, 84 k-points): 20 s on 16 vCPUs (Intel Xeon)."]}}